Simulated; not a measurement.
{"formula": "Na5Al3F14", "space_group": "P4/mnc", "property": "relaxed structure and ground state", "method": {"name": "vdW-DF2", "program": "VASP 6.6.1", "in_general": "The crystal is relaxed with density functional theory in VASP, a plane-wave PAW code, using vdW-DF2, a nonlocal van der Waals functional, with spin. DFT starts from a learned potential's guess (PET-MAD or PET-OMat) where that lies near the starting structure, and from the starting structure too where the guess goes far. A few collinear magnetic orders are tried wherever a moment survives, and the relaxation keeps the starting symmetry unless such an order lowers it. All this is at 0 K, for perfectly ordered crystals, without zero-point energy, spin–orbit coupling or a Hubbard U. VASP gives the energies, forces and stresses, and our own optimiser moves the atoms and the cell, with the stress corrected for the finite cutoff."}, "structure": {"cell": {"a": 7.113, "c": 10.536}, "sites": [["Na", "2a", 0, 0, 0], ["Na", "8g", 0.2234, 0.7234, 0.25], ["Al", "2b", 0, 0, 0.5], ["Al", "4c", 0, 0.5, 0], ["F", "4e", 0, 0, 0.3265], ["F", "8h", 0.2522, 0.5691, 0], ["F", "16i", 0.0374, 0.3188, 0.1213]], "relaxed_in": "vdW-DF2", "starting_structure": "a measured one from the Crystallography Open Database", "before_relaxation": {"space_group": "P4/mnc", "cell": {"a": 7.014, "c": 10.402}, "sites": [["Na", "2a", 0, 0, 0], ["Na", "8g", 0.2232, 0.7232, 0.25], ["Al", "2b", 0, 0, 0.5], ["Al", "4c", 0, 0.5, 0], ["F", "4e", 0, 0, 0.3289], ["F", "8h", 0.2523, 0.5642, 0], ["F", "16i", 0.0364, 0.3206, 0.1198]]}}, "values": {"volume_Å3_per_atom": 12.12, "density_g_per_cm3": 2.88, "formation_energy_eV_per_atom": -3.544, "band_gap_eV": 6.4, "least_direct_gap_eV": 6.42, "magnetic_order": "none"}, "measured": ["Measured at an unlisted temperature: a = 7.014 Å and c = 10.402 Å (Jacoboni et al., Journal of Solid State Chemistry, 1981; COD 9012139). The relaxed volume is 4.2% larger. In the measured cell, the relaxed fractional coordinates put every atom within 0.04 Å of its measured place."], "notes_on_the_results": {"notes": ["Relaxed Na₅Al₃F₁₄: space group P4/mnc, 44 atoms in the primitive cell, 12.12 Å³ per atom, 2.88 g/cm³", "Neighbours: Na1 has 8 F at 2.62 Å [distorted NaF₈ cube]. Na2 has 8 F (4 at 2.28 to 2.32 and 4 at 2.65 to 2.86 Å). Al1 and Al2 have 6 F at 1.83 to 1.86 Å [AlF₆ octahedron]. F1 has 1 Al at 1.83 Å and 4 Na at 2.65 Å. F2 has 2 Al at 1.83 and 1.86 Å (149° apart) and 2 Na at 2.86 Å. F3 has 1 Al at 1.83 Å and 3 Na (1 at 2.28, 1 at 2.32 and 1 at 2.62 Å). The shortest Na–Al distance is 3.46 Å, Al–Al 3.56 Å and Na–Na 3.58 Å.", "Formation energy: −3.544 eV per atom, from bcc Na (space group Im-3m), fcc Al (space group Fm-3m) and F₂ molecules.", "Magnetism: no moments survive from a start with parallel spins.", "Band gap (vdW-DF2): 6.40 eV, indirect, from M to Γ. The least direct gap is 6.42 eV, at Γ."]}, "run_times": {"this_calculation": ["The learned potential PET-MAD, first guess at the structure, which DFT may not use (44 atoms): 10 s on 4 vCPUs (Intel Xeon).", "VASP, vdW-DF2 single point, 2 runs (44 atoms): 1.7 min (8 k-points, spin-polarised, light settings) and 2.2 min (36 k-points) on 32 vCPUs.", "The learned potential PET-OMat, finite-difference Hessian to precondition DFT's relaxation (44 atoms): 11 s on 4 vCPUs (Intel Xeon).", "VASP, vdW-DF2 relaxation (44 atoms, 8 k-points, 4 steps): 5.1 min on 32 vCPUs (AMD EPYC).", "VASP, vdW-DF2 single point with band energies (44 atoms, 36 k-points, bands at 36 k-points): 6.2 min on 32 vCPUs (Intel Xeon).", "Together these used 8.1 vCPU-hours."]}}